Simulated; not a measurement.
{"formula": "Li3OsBr8", "space_group": "C222", "property": "relaxed structure and formation energy", "method": {"name": "r²SCAN+rVV10", "program": "dft"}, "notes": ["A learned potential took the relaxation's first steps, and DFT finished it. No distortion of lower symmetry was looked for, except any that an order of spins or orbitals brings, so the crystal may be unstable against one.", "The values with spin–orbit coupling rest on a further run, with no atom moved and the spins started along c. All the others leave it out.", "The hull is built from a list of measured and predicted phases of these elements, in the same method. Most of those were relaxed by a learned potential and then loosely by DFT, which in a few left the potential's cell as it was.", "In our tests the cohesive energies of 22 transition metals missed by 0.4 eV per atom on average, and a compound carries its elements' errors in proportion.", "A label such as Li1 counts that element's sites, in the structure's order.", "The formation energy is relative to bcc Li, hcp Os and solid Br₂.", "Our list of phases has no other structure of this formula, so none was compared.", "Its gap is called direct or indirect in the zone of the magnetic cell, which is twice as large as the crystal's primitive cell and folds its bands.", "Its two gaps alone don't show whether spin–orbit coupling has inverted the bands.", "Without a U, the gap in r²SCAN+rVV10 of a compound with moments on an open d shell can be several times too narrow.", "The magnetic orders were compared without spin–orbit coupling, which is strong on Os, and can change which is lowest.", "r²SCAN+rVV10 can choose the wrong magnetic order, or give one to a crystal that really has none."], "structure": {"cell": {"a": 7.735, "b": 10.258, "c": 7.729}, "sites": [["Li", "2a", 0, 0, 0], ["Li", "4k", 0.25, 0.25, 0.8004], ["Os", "2d", 0, 0, 0.5], ["Br", "4g", 0, 0.2544, 0], ["Br", "4h", 0, 0.2388, 0.5], ["Br", "8l", 0.2295, -0.0017, 0.7251]], "relaxed_in": "r²SCAN+rVV10", "before_relaxation": {"source": "a calculated one from the Alexandria database", "space_group": "C222", "cell": {"a": 8.071, "b": 10.633, "c": 7.959}, "sites": [["Li", "2a", 0, 0, 0], ["Li", "4k", 0.25, 0.25, 0.8102], ["Os", "2d", 0, 0, 0.5], ["Br", "4g", 0, 0.2439, 0], ["Br", "4h", 0, 0.2316, 0.5], ["Br", "8l", 0.2208, 0.0027, 0.7212]]}}, "values": {"formation_energy_eV_per_atom": -0.928, "energy_above_hull_meV_per_atom": 46, "cohesive_energy_eV_per_atom": 3.04, "band_gap_eV": 0.28, "gap_is_direct": false, "least_direct_gap_eV": 0.29, "density_g_per_cm3": 4.6, "volume_Å3_per_atom": 25.55, "magnetic_order": "antiferromagnetic", "kind_of_order_is_decided_in_this_method": true, "net_moment_μB_per_formula_unit": 0.0, "formation_energy_with_spin_orbit_eV_per_atom": -0.929, "band_gap_with_spin_orbit_eV": 0.2, "dimensions_of_bonding": 3, "is_polar": false, "nearest_neighbours_Å": {"Os–Br": 2.45, "Li–Br": 2.47}, "neighbours": {"Li1": "6 Br (2 at 2.61 and 4 at 2.77 Å) [LiBr₆ octahedron, angles 80 to 100°]", "Li2": "6 Br (2 at 2.47, 2 at 2.65 and 2 at 3.02 Å) [LiBr₆ octahedron, uneven bonds, angles 76 to 103°]", "Os": "6 Br (2 at 2.45 and 4 at 2.49 Å) [OsBr₆ octahedron]", "Br1": "3 Li (2 at 2.47 and 1 at 2.61 Å)", "Br2": "1 Os at 2.45 Å and 2 Li at 3.02 Å", "Br3": "1 Os at 2.49 Å and 2 Li at 2.65 and 2.77 Å"}, "shortest_distances_of_other_pairs_Å": {"Li–Li": 3.56, "Li–Os": 3.86}, "lowest_mixture_of_other_formulas": [{"formula": "LiBr", "space_group": "Fm-3m", "share_of_atoms": 0.5, "formation_energy_eV_per_atom": -1.736, "structure_is_from": "the Materials Project"}, {"formula": "OsBr5", "space_group": "P-1", "share_of_atoms": 0.5, "formation_energy_eV_per_atom": -0.213, "structure_is_from": "OQMD"}], "energy_above_that_mixture_meV_per_atom": 46}, "notes_on_the_results": {"notes": ["Through its 6 Br, Li1 shares edges with 4 Li and 2 Os. Through its 6 Br, Li2 shares edges with 2 Li and 2 Os, and corners with 4 Li (Li–Br–Li 176 to 178°). Through its 6 Br, Os shares edges with 6 Li."], "on_the_method": {"known_error": "On compounds with a large volume per atom in our tests, it missed measured formation enthalpies by 0.06 eV per atom and volumes by 1.7% on average. Its competing phases and elements may have used any of our builds. Put on one zero, their energies agreed within 0.13 meV per atom in nine of ten, but about one magnetic run in fifty ended in another state."}}, "run_times": {"relaxation_and_ground_state": ["The learned potential PET-MAD, first guess at the structure, which DFT may not use (12 atoms): 7 s on 4 vCPUs (AMD EPYC).", "r²SCAN+rVV10 single point, 2 runs (12 atoms): 11 s (108 k-points, light settings) and 18 s (32 k-points, spin-polarised) on 4 vCPUs (Intel Xeon).", "r²SCAN+rVV10 single point, 12 runs (spin-polarised): from 8 s (12 atoms, 144 k-points, light settings) to 33 s (24 atoms, 72 k-points) on 16 vCPUs, summing to 2.7 min.", "r²SCAN+rVV10 relaxation (12 atoms, 60 k-points, spin-polarised, 6 steps): 12 s on 16 vCPUs (Intel Xeon).", "r²SCAN+rVV10 single point with band energies, 3 runs (24 atoms, spin-polarised): from 8 s (24 k-points, bands at 10 k-points) to 68 s (72 k-points, bands at 66 k-points) on 16 vCPUs, summing to 1.7 min.", "r²SCAN+rVV10+SOC single point with band energies, 2 runs (24 atoms, 24 k-points): 47 s (bands at 10 k-points) and 2.0 min (with a search for the band edges over many further k-points) on 16 vCPUs (Intel Xeon).", "Together these used 2.0 vCPU-hours."]}}